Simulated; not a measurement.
{"formula": "La2O3", "space_group": "P-3m1", "property": "point defect", "of": {"defect": "interstitial P"}, "method": {"name": "r²SCAN supercell at one k-point, searched from several starting structures in PBEsol, corrected for its size, and set against HSE06's band edges, with the energies of the states that are stable or nearly so from a larger supercell of 120 atoms", "program": "VASP 6.6.1, with our DFT code for the band edges and the permittivity, and pydefect 0.10.1 for the correction", "known_error": "This sort of defect wasn't checked systematically, but donors' levels deeper than 0.1 eV were 0.4 eV from measured ones on average, and anion vacancies' 0.6 eV; formation energies were 0.5 eV off for Schottky and Frenkel pairs, nearly all in halides, and a like calculation of neutral oxygen vacancies was 0.8 eV off; those tests had no larger supercell."}, "notes": ["Charges from +5 to −3 were calculated, in a supercell of 60 atoms whose images lie 10.0 Å apart. There, at one mean-value k-point, away from Γ, VASP relaxed 35 defect structures with PBEsol, and then, with r²SCAN, the best at each charge that the defect held. A relaxation stops, often at its first step in the second functional, once it is predicted to gain under 4 meV more in the first or 8 meV in the second, and that gain is counted. One that runs out of steps may have up to 50 meV left. The size correction (after Kumagai and Oba) uses a static permittivity of 26 to 27 by axis.", "The remaining notes are on the crystal's structure and ground state.", "The gap in r²SCAN is typically 20 to 30% too narrow, by our tests."], "caution": "Some of these results are doubtful; see the notes after them.", "structure": {"cell": {"a": 3.935, "c": 6.126}, "sites": [["La", "2d", "1/3", "2/3", 0.2461], ["O", "1a", 0, 0, 0], ["O", "2d", "1/3", "2/3", 0.6461]], "relaxed_in": "r²SCAN", "starting_structure": "a calculated one from the Materials Project"}, "values": {"host_band_gap_eV": 5.29, "stable_charges": [5, 3, -1, -3], "transition_levels": [{"charges": "+5/+3", "above_valence_band_eV": 2.1, "below_conduction_band_eV": 3.19}, {"charges": "+3/-1", "above_valence_band_eV": 3.17, "below_conduction_band_eV": 2.12}, {"charges": "-1/-3", "above_valence_band_eV": 3.62, "below_conduction_band_eV": 1.67}], "formation_energy_with_fermi_level_at_valence_band_top_eV": {"+5": -9.6, "+4": -6.74, "+3": -5.41, "+1": 1.79, "0": 4.79, "-1": 7.28, "-2": 11.82, "-3": 14.51}, "formation_energy_with_fermi_level_in_mid_gap_eV": 2.53, "growth_for_these_energies": {"favours_the_defect": "most", "chemical_potentials_from_elements_at_0_K_eV": {"P": -0.61}, "in_equilibrium_with": ["solid La₄P₃O₄ (structure by analogy)", "solid La₃O₃(PO₄) from the Materials Project"]}}, "ground_state": {"method": "r²SCAN", "program": "our DFT code", "energy_above_hull_meV_per_atom": 0, "magnetic_order": "none"}, "notes_on_the_results": {"notes": ["Aligned by the mean electrostatic potential, HSE06's valence-band top lies 0.69 eV below r²SCAN's, and its conduction-band bottom 0.36 eV above r²SCAN's, whose gap is 4.24 eV with the supercell's settings. Unless it is said below, a deep level stays put while those edges move, so its depth changes by that edge's shift.", "With r²SCAN, VASP also relaxed the states that are stable or nearly so in a larger supercell, of 120 atoms whose images lie 13.6 Å apart, and corrected them likewise. That changed their energies by +0.14 eV at +5, −0.04 eV at +4, −0.06 eV at +3, +0.11 eV at +2, −0.04 eV at +1, −0.06 eV at 0, −0.12 eV at −1, −0.13 eV at −2 and −0.76 eV at −3. The results include those changes, while the structures and any other state's energy are the first cell's. Counting from the valence-band top, the first cell alone gave (+5/+3) at 2.19 eV; (+3/−1) at 3.19 eV; (−1/−3) at 3.94 eV. A still larger cell might move (−1/−3) by up to as much again, either way.", "The level (+5/+3) takes more than one electron at once (negative U), and there the charge +4 lies 0.76 eV higher. The level (+3/−1) takes more than one electron at once (negative U), and there the charge +2 lies 0.75 eV higher with its electron self-trapped (and its self-interaction taken out), +1 lies 0.86 eV higher and 0 lies 0.68 eV higher. The level (−1/−3) takes more than one electron at once (negative U), and there the charge −2 lies 0.93 eV higher.", "At a charge of −3, it has 6 La at 2.75 to 2.88 Å and 6 O at 2.89 to 3.31 Å, and one O atom has moved 2.8 Å away from it. At a charge of −1, it has 1 O at 1.68 Å, and one O atom has moved 1.6 Å away from it. At a charge of +3, it has 3 O at 1.61 Å, and one La atom has moved 0.9 Å away from it. At a charge of +5, it has 4 O at 1.54 Å, and 3 O atoms have moved 0.8 Å towards it.", "From its element at 0 K, whatever else that would form, it costs 0.61 eV less.", "At a charge of +5 at least one starting structure didn't settle, or rearranged the whole cell, and is left out. Much of the conduction-band bottom lies on La, whose 4f levels r²SCAN misplaces, so the defect's levels are less sure than usual. At a charge of +5 the correction for the cell's size is 2.7 eV. It takes the charge as a point, and hasn't been tested here at so high a charge, so what rests on that state is less sure than usual.", "These further numbers aren't settled. The distortion that traps the electron costs 2.24 eV, so that its light would peak at 1.69 eV.", "With the Fermi level at the valence-band top, the formation energy is −1.48 eV at a charge of +2. By these runs that charge is never stable.", "O₂ is taken as no richer than at 1000 K and 1 bar, and all else is at 0 K. With the Fermi level less than 1.92 eV above the valence-band top, or less than 0.45 eV below the conduction-band bottom, its energy is below zero, so it would form until it had pushed the Fermi level back.", "The size correction reaches 2.7 eV in the first supercell, so the energy at a charge of +5 and +4 is less sure. Only its likeliest places were calculated, so a lower one may have been missed. At a charge of −3 it has pushed one O so far that it may have taken that atom's site, and left that atom as the interstitial. The two may then cost less apart. Only the nearest neighbours are listed, so longer bonds may be left out. HSE06 often makes so wide a gap too narrow, by a few tenths of an eV or, in the widest, by over 2 eV, so levels may lie further from one edge or both than is given, and one just inside the true gap may be missed. The edges' error also passes into the formation energies of charged states, and of those with a shallow or localised carrier.", "This defect has settled charges or levels only in r²SCAN, so no other functional confirms them. The defect wasn't calculated in DD-RSH-CAM."]}, "run_times": {"this_property": ["Our DFT code, r²SCAN single point (5 atoms, 144 k-points): 5 s on 4 vCPUs (AMD EPYC).", "Our DFT code, HSE06 single point with band energies (5 atoms, 75 k-points, bands at 7 k-points): 27 s on 16 vCPUs (AMD EPYC).", "Our DFT code, r²SCAN single point with band energies (5 atoms, 288 k-points, bands at 4 k-points): 5 s on 4 vCPUs (AMD EPYC).", "Our DFT code, r²SCAN DFPT Γ-point phonons, permittivity and Born charges with their ground state (5 atoms, 144 k-points, further k-points of its own for the field's response): 17 s on 4 vCPUs (AMD EPYC).", "pydefect, finite-size charge corrections, 58 runs: 2 to 5 s each on 4 vCPUs (AMD EPYC), summing to 2.3 min.", "Its runs, timed or not, include those on the perfect crystal, and any on an element, but not those behind its hull of competing phases."]}}